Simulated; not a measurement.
{"material": "amorphous GaScO₃ on monolayer WSe₂", "family": "amorphous insulators on monolayer channels", "design": {"channel": "WSe2", "host": "Ga", "guest": "Sc", "share": 0.5, "nitrogen": 0}, "what": "one periodic stack of amorphous GaScO₃ and monolayer WSe₂, with two interfaces", "formula": "Ga27Sc27W12H8O85Se24", "method": "A stack is periodic, with one perfect trigonal prismatic sheet of 12 formula units between the two faces of a film of the insulator. The film was melted and quenched alone by the learned potential PET-MAD, with every mass set to 25 u, and four hydrogens on each face, which extra anions balance (two H₂O in an oxide). Restraints kept it within 21 Å, the anions apart, and each hydrogen on an anion near its face. That potential, with D3's dispersion, laid the sheet on the film and set the stack's height. Then r²SCAN+rVV10 relaxed its atoms for up to about eight steps at Γ, and r²SCAN at one other k-point lined up the sheet and the film's middle by the potentials at their atoms. The insulator's edges are medians over 6 cells of the glass alone, which PET-MAD quenched and r²SCAN relaxed. They are from PBE0 with 1/ε∞ of exact exchange, in one snapshot of PET-MAD's zero-point and 300 K vibrations. The sheet is cut from the 2H crystal, as r²SCAN+rVV10 relaxes that. Its edges are the free sheet's in HSE06, each moved as spin–orbit coupling moves r²SCAN's. The code is our DFT code, but for the crystal, the spin–orbit shifts and the glass's ε∞, which are VASP's.", "check_against_measurements": {"summary": "This method failed its check, against 20 barriers for holes by photoemission on MoS₂ and WS₂ of one or more layers. A change of insulator was 1.31 eV off (root mean square), where 0.5 was allowed and predicting no change gives 1.28. The values were 1.0 eV off, and the worst, one each of TiO₂ and ZnO, 2.5 eV. Three changes of channel on silica were 0.95 eV off, against 0.57. Six conduction edges by internal photoemission were from 0.4 eV too low to 1.4 eV too high. These figures are from before hydrogen was tethered to the anions in the melt. The channel's gap, which the barrier for electrons subtracts, is unchecked, as are the density, the permittivity and the bonds.", "properties": {}}, "caveats": ["The barriers rest on the dipoles of the film's faces, which the potential and the assumed amount of hydrogen set, and the standard errors leave that out. The potential feels no long-range field, and nothing keeps a film unpolarised. So a stack's barriers are for the film's middle, between faces whose own can differ by 2 eV. An insulator that is grown on a sheet may meet it quite differently, and its screening of the sheet's gap isn't included.", "A stack has a gap if r²SCAN gives it over 0.3 eV at its one k-point. The others are averaged in, and the mean is unsound if they are the majority.", "By our own rule, a cell is partly crystallised if its cations' strongest Bragg peak is over half a perfect crystal's. Glassy ones have 0.15 to 0.4 of it, and some lie between.", "The hybrid's gaps of these glasses can miss those of real films by about 2 eV either way. Silica's is 9.9 eV against a measured 8.9 (Afanas'ev and Stesmans, 2000).", "The quick quench leaves defects in some films, such as molecules of water, or silicon with under four anions."], "this_stack": {"electron_barrier_ev": 0.76, "hole_barrier_ev": 2.903, "r2scan_gap_at_one_k_point_ev": 2.249}, "mean_of_all_stacks": {"electron_barrier_ev": 1.047, "hole_barrier_ev": 2.621, "percent_with_a_gap": 100.0}, "partly_crystallised": false, "strongest_bragg_peak_of_the_cations": 0.288, "closest_pair_across_without_hydrogen": {"atoms": "Se–O", "angstrom": 2.93}, "hydrogens_on_no_anion": 0, "oxygens_with_two_or_more_hydrogens": 0, "quench_ps": 14.4, "structure_from_learned_potential": {"lattice_angstrom": [[11.424, 0.0, 0.0], [-5.712, 9.894, 0.0], [0.0, 0.0, 25.226]], "sites_fractional": [["W", 0.1545, 0.6644, 0.0543], ["Se", 0.823, 0.334, 0.9911], ["Se", 0.8214, 0.3316, 0.1208], ["W", 0.3218, 0.9983, 0.0535], ["Se", 0.9875, 0.6643, 0.9885], ["Se", 0.9891, 0.6662, 0.1206], ["W", 0.1547, 0.1639, 0.0533], ["Se", 0.8219, 0.8315, 0.9877], ["Se", 0.8208, 0.8309, 0.1195], ["W", 0.3203, 0.4969, 0.053], ["Se", 0.9874, 0.1653, 0.9882], ["Se", 0.9889, 0.1639, 0.1199], ["W", 0.488, 0.8318, 0.0533], ["Se", 0.1534, 0.4975, 0.988], ["Se", 0.157, 0.4986, 0.1203], ["W", 0.4878, 0.3304, 0.0532], ["Se", 0.1538, 0.996, 0.9879], ["Se", 0.1553, 0.9985, 0.1196], ["W", 0.6549, 0.6648, 0.0533], ["Se", 0.3213, 0.3305, 0.987], ["Se", 0.3211, 0.3307, 0.1185], ["W", 0.821, 0.9977, 0.0539], ["Se", 0.4882, 0.6646, 0.9873], ["Se", 0.4863, 0.6636, 0.118], ["W", 0.6537, 0.164, 0.0546], ["Se", 0.3207, 0.8308, 0.9878], ["Se", 0.322, 0.8319, 0.1196], ["W", 0.8215, 0.5001, 0.0552], ["Se", 0.4896, 0.1642, 0.9874], ["Se", 0.487, 0.1648, 0.1199], ["W", 0.9879, 0.8312, 0.0541], ["Se", 0.656, 0.4981, 0.9879], ["Se", 0.6522, 0.4981, 0.1198], ["W", 0.9898, 0.3322, 0.0551], ["Se", 0.6552, 0.999, 0.9882], ["Se", 0.6541, 0.9969, 0.1199], ["Ga", 0.9698, 0.8352, 0.3402], ["Ga", 0.0985, 0.6307, 0.6385], ["O", 0.4752, 0.117, 0.3196], ["O", 0.5273, 0.5154, 0.5018], ["O", 0.5323, 0.0317, 0.62], ["O", 0.471, 0.1652, 0.526], ["O", 0.153, 0.975, 0.321], ["Sc", 0.6834, 0.3939, 0.7422], ["O", 0.8046, 0.6958, 0.3091], ["O", 0.1885, 0.2923, 0.318], ["Sc", 0.1232, 0.6185, 0.3159], ["O", 0.9691, 0.8278, 0.7405], ["O", 0.9083, 0.6971, 0.5121], ["O", 0.7325, 0.1884, 0.8862], ["O", 0.7636, 0.9761, 0.4161], ["Sc", 0.3058, 0.2319, 0.4383], ["O", 0.9678, 0.2701, 0.4182], ["O", 0.449, 0.6501, 0.737], ["O", 0.7786, 0.1426, 0.3235], ["Sc", 0.4996, 0.8577, 0.7763], ["Sc", 0.1306, 0.1437, 0.5526], ["O", 0.4818, 0.9011, 0.4224], ["O", 0.6423, 0.9381, 0.7139], ["Sc", 0.7167, 0.1137, 0.5762], ["Ga", 0.1113, 0.1144, 0.3349], ["O", 0.1575, 0.4457, 0.5337], ["O", 0.0423, 0.7558, 0.6505], ["O", 0.5177, 0.3802, 0.627], ["O", 0.04, 0.6052, 0.5673], ["O", 0.3502, 0.4604, 0.2242], ["O", 0.2731, 0.8807, 0.5708], ["O", 0.1202, 0.1261, 0.4081], ["Sc", 0.3652, 0.0542, 0.7491], ["O", 0.992, 0.6726, 0.3538], ["Sc", 0.5463, 0.5195, 0.4071], ["Ga", 0.1268, 0.217, 0.7571], ["O", 0.3135, 0.6986, 0.8115], ["O", 0.303, 0.4453, 0.6454], ["Ga", 0.7623, 0.9761, 0.3443], ["Sc", 0.3397, 0.283, 0.6704], ["O", 0.3685, 0.8747, 0.7306], ["Ga", 0.8683, 0.4744, 0.5367], ["O", 0.5217, 0.4405, 0.7333], ["O", 0.945, 0.1977, 0.7352], ["O", 0.9699, 0.5828, 0.2577], ["O", 0.7362, 0.5886, 0.4328], ["O", 0.5238, 0.7562, 0.6258], ["O", 0.7332, 0.7027, 0.58], ["O", 0.1261, 0.9965, 0.5046], ["Ga", 0.8432, 0.2926, 0.3755], ["Sc", 0.4237, 0.8261, 0.5802], ["O", 0.6729, 0.2098, 0.4147], ["Sc", 0.9886, 0.397, 0.736], ["O", 0.5084, 0.6746, 0.4274], ["O", 0.2911, 0.2992, 0.5094], ["O", 0.0101, 0.9448, 0.5942], ["Sc", 0.3736, 0.0631, 0.5999], ["O", 0.6982, 0.0191, 0.8098], ["Ga", 0.8419, 0.5532, 0.312], ["Sc", 0.0633, 0.9534, 0.676], ["O", 0.985, 0.8536, 0.4142], ["Sc", 0.0709, 0.8139, 0.5562], ["Ga", 0.6925, 0.8475, 0.6581], ["Sc", 0.6049, 0.8544, 0.4661], ["O", 0.612, 0.8225, 0.3222], ["Sc", 0.3955, 0.7305, 0.38], ["O", 0.763, 0.9692, 0.5978], ["O", 0.1634, 0.3997, 0.7687], ["O", 0.8062, 0.5056, 0.6784], ["O", 0.2793, 0.8033, 0.3394], ["O", 0.9264, 0.9812, 0.3259], ["Sc", 0.8341, 0.9933, 0.7634], ["O", 0.3785, 0.7008, 0.5193], ["Ga", 0.1458, 0.4106, 0.6084], ["Sc", 0.3531, 0.5184, 0.4861], ["O", 0.3006, 0.2179, 0.7599], ["O", 0.2862, 0.0493, 0.6772], ["Ga", 0.3392, 0.4539, 0.2947], ["Ga", 0.3183, 0.9797, 0.344], ["O", 0.4917, 0.3201, 0.4052], ["Ga", 0.6139, 0.6273, 0.7457], ["O", 0.4705, 0.0114, 0.8194], ["Ga", 0.9297, 0.6603, 0.7151], ["Ga", 0.4375, 0.3523, 0.8007], ["Sc", 0.9325, 0.9973, 0.4475], ["O", 0.0234, 0.0632, 0.7988], ["O", 0.5665, 0.3061, 0.8138], ["O", 0.4163, 0.484, 0.831], ["O", 0.9618, 0.83, 0.8608], ["O", 0.5706, 0.1716, 0.7271], ["O", 0.1264, 0.1629, 0.6859], ["Sc", 0.1727, 0.6285, 0.4984], ["Sc", 0.9768, 0.3007, 0.4963], ["O", 0.3264, 0.0415, 0.4174], ["Sc", 0.1511, 0.4038, 0.3816], ["Sc", 0.9344, 0.6461, 0.4376], ["O", 0.2779, 0.6833, 0.6343], ["Sc", 0.5185, 0.0727, 0.4626], ["O", 0.62, 0.6724, 0.223], ["O", 0.7131, 0.786, 0.788], ["O", 0.6873, 0.6882, 0.6802], ["Ga", 0.3211, 0.5437, 0.7937], ["O", 0.0629, 0.6194, 0.742], ["O", 0.8769, 0.9652, 0.6853], ["Sc", 0.6941, 0.5485, 0.6281], ["O", 0.2969, 0.1904, 0.5967], ["O", 0.2576, 0.113, 0.8686], ["Ga", 0.7188, 0.6309, 0.5087], ["O", 0.2304, 0.5763, 0.4303], ["O", 0.5131, 0.5276, 0.3256], ["O", 0.7936, 0.1831, 0.6517], ["O", 0.7431, 0.3818, 0.3351], ["Ga", 0.2137, 0.7617, 0.7721], ["O", 0.038, 0.2273, 0.6012], ["O", 0.0476, 0.4524, 0.6574], ["Ga", 0.8379, 0.8828, 0.5631], ["O", 0.1408, 0.7705, 0.4697], ["Sc", 0.4762, 0.3374, 0.5483], ["Ga", 0.5766, 0.2547, 0.3643], ["O", 0.8162, 0.3441, 0.7732], ["O", 0.775, 0.8397, 0.4942], ["O", 0.2744, 0.5637, 0.3251], ["O", 0.5859, 0.9861, 0.5186], ["Ga", 0.6291, 0.0826, 0.6843], ["O", 0.965, 0.1207, 0.5079], ["O", 0.7073, 0.4663, 0.5513], ["O", 0.7769, 0.5893, 0.7734], ["Ga", 0.6393, 0.6897, 0.2942], ["Ga", 0.8587, 0.7568, 0.8043], ["O", 0.8297, 0.2925, 0.5415], ["Ga", 0.1101, 0.9787, 0.8343], ["O", 0.9593, 0.493, 0.4716], ["O", 0.3227, 0.41, 0.4162], ["Ga", 0.939, 0.1453, 0.6618], ["O", 0.0046, 0.4375, 0.3454], ["Ga", 0.1589, 0.9282, 0.4452], ["Ga", 0.3881, 0.6251, 0.6657], ["O", 0.2057, 0.9131, 0.7947], ["Sc", 0.6599, 0.1958, 0.8186], ["H", 0.4416, 0.5303, 0.2151], ["H", 0.942, 0.525, 0.227], ["H", 0.6921, 0.1266, 0.31], ["H", 0.641, 0.757, 0.2068], ["H", 0.2346, 0.156, 0.8963], ["H", 0.4049, 0.9909, 0.8472], ["H", 0.799, 0.259, 0.908], ["H", 0.7167, 0.0317, 0.8477]]}, "structure_after_r2scan": {"lattice_angstrom": [[11.424, 0.0, 0.0], [-5.712, 9.894, 0.0], [0.0, 0.0, 25.226]], "sites_fractional": [["W", 0.1151, 0.6716, 0.049], ["Se", 0.7821, 0.3415, 0.9845], ["Se", 0.7824, 0.3388, 0.1158], ["W", 0.2826, 0.0054, 0.0486], ["Se", 0.9481, 0.6711, 0.9828], ["Se", 0.9497, 0.673, 0.1158], ["W", 0.1155, 0.1714, 0.0484], ["Se", 0.7822, 0.8381, 0.9823], ["Se", 0.7822, 0.839, 0.1145], ["W", 0.282, 0.5044, 0.0485], ["Se", 0.9488, 0.1722, 0.9826], ["Se", 0.9491, 0.1712, 0.1149], ["W", 0.4487, 0.8381, 0.0487], ["Se", 0.1149, 0.505, 0.9827], ["Se", 0.1165, 0.5052, 0.1153], ["W", 0.4491, 0.3381, 0.0485], ["Se", 0.1147, 0.0036, 0.9826], ["Se", 0.1159, 0.0055, 0.1148], ["W", 0.6151, 0.6715, 0.0487], ["Se", 0.2825, 0.338, 0.982], ["Se", 0.2815, 0.337, 0.1144], ["W", 0.7819, 0.0052, 0.0485], ["Se", 0.4488, 0.6716, 0.9823], ["Se", 0.4479, 0.6711, 0.1146], ["W", 0.6156, 0.1716, 0.0493], ["Se", 0.2818, 0.838, 0.9825], ["Se", 0.2824, 0.8387, 0.1149], ["W", 0.7822, 0.5068, 0.05], ["Se", 0.4502, 0.1717, 0.9824], ["Se", 0.4485, 0.1719, 0.1151], ["W", 0.9488, 0.838, 0.0488], ["Se", 0.6164, 0.5055, 0.9826], ["Se", 0.6136, 0.5047, 0.1154], ["W", 0.9492, 0.3388, 0.0493], ["Se", 0.6147, 0.005, 0.9826], ["Se", 0.6155, 0.0043, 0.1151], ["Ga", 0.9759, 0.8322, 0.3417], ["Ga", 0.1073, 0.628, 0.6395], ["O", 0.481, 0.1153, 0.3215], ["O", 0.5368, 0.5135, 0.5032], ["O", 0.5411, 0.0288, 0.6215], ["O", 0.4787, 0.1616, 0.5273], ["O", 0.1591, 0.972, 0.323], ["Sc", 0.6926, 0.392, 0.7446], ["O", 0.8095, 0.693, 0.3103], ["O", 0.1971, 0.2901, 0.3199], ["Sc", 0.1315, 0.6173, 0.3168], ["O", 0.9807, 0.8274, 0.7418], ["O", 0.9168, 0.6944, 0.5134], ["O", 0.7671, 0.1992, 0.8857], ["O", 0.7688, 0.9741, 0.4181], ["Sc", 0.3148, 0.2282, 0.4397], ["O", 0.9772, 0.2672, 0.4192], ["O", 0.4589, 0.6482, 0.7391], ["O", 0.7925, 0.1429, 0.3251], ["Sc", 0.5091, 0.8557, 0.7786], ["Sc", 0.1399, 0.1418, 0.554], ["O", 0.4896, 0.8978, 0.4239], ["O", 0.6518, 0.9355, 0.7156], ["Sc", 0.7267, 0.1102, 0.5774], ["Ga", 0.118, 0.1119, 0.3364], ["O", 0.1678, 0.4443, 0.5353], ["O", 0.0492, 0.7512, 0.6517], ["O", 0.5271, 0.3776, 0.6285], ["O", 0.0492, 0.6025, 0.5683], ["O", 0.3565, 0.4587, 0.2245], ["O", 0.282, 0.876, 0.5717], ["O", 0.1291, 0.1239, 0.4096], ["Sc", 0.3756, 0.0526, 0.7498], ["O", 0.998, 0.6707, 0.3549], ["Sc", 0.5543, 0.5169, 0.4078], ["Ga", 0.1369, 0.2161, 0.758], ["O", 0.3234, 0.6964, 0.8133], ["O", 0.3116, 0.4422, 0.6477], ["Ga", 0.7672, 0.9734, 0.3464], ["Sc", 0.3486, 0.281, 0.6716], ["O", 0.3779, 0.8721, 0.7327], ["Ga", 0.8777, 0.4715, 0.5382], ["O", 0.5333, 0.439, 0.736], ["O", 0.9548, 0.1971, 0.7359], ["O", 0.9767, 0.5795, 0.2594], ["O", 0.7449, 0.5868, 0.434], ["O", 0.5327, 0.7542, 0.6284], ["O", 0.7408, 0.699, 0.5812], ["O", 0.1368, 0.9948, 0.5062], ["Ga", 0.853, 0.2927, 0.3773], ["Sc", 0.4341, 0.8241, 0.582], ["O", 0.6821, 0.2076, 0.416], ["Sc", 0.9982, 0.3958, 0.7378], ["O", 0.5161, 0.6714, 0.4285], ["O", 0.3005, 0.2969, 0.5109], ["O", 0.0187, 0.9414, 0.5953], ["Sc", 0.382, 0.0596, 0.601], ["O", 0.7086, 0.0166, 0.8114], ["Ga", 0.8483, 0.5515, 0.3129], ["Sc", 0.0719, 0.9513, 0.6773], ["O", 0.9918, 0.8509, 0.416], ["Sc", 0.0796, 0.8112, 0.5571], ["Ga", 0.7023, 0.8449, 0.6597], ["Sc", 0.6107, 0.8494, 0.4685], ["O", 0.6158, 0.8183, 0.3257], ["Sc", 0.4093, 0.7305, 0.3793], ["O", 0.7701, 0.9642, 0.5985], ["O", 0.1737, 0.3981, 0.7699], ["O", 0.8151, 0.5029, 0.6805], ["O", 0.2873, 0.801, 0.341], ["O", 0.9322, 0.9782, 0.3297], ["Sc", 0.8435, 0.9912, 0.7647], ["O", 0.3901, 0.6999, 0.5204], ["Ga", 0.1557, 0.4098, 0.61], ["Sc", 0.3613, 0.5147, 0.4874], ["O", 0.3113, 0.2164, 0.7595], ["O", 0.2944, 0.0452, 0.6782], ["Ga", 0.3455, 0.4512, 0.2948], ["Ga", 0.3247, 0.977, 0.3455], ["O", 0.5018, 0.3175, 0.4076], ["Ga", 0.623, 0.6252, 0.7477], ["O", 0.4828, 0.0102, 0.8219], ["Ga", 0.9395, 0.6581, 0.7172], ["Ga", 0.4449, 0.3461, 0.8033], ["Sc", 0.9395, 0.9965, 0.448], ["O", 0.0332, 0.0623, 0.799], ["O", 0.5766, 0.3028, 0.8156], ["O", 0.4274, 0.482, 0.8319], ["O", 0.976, 0.8327, 0.8619], ["O", 0.5803, 0.1682, 0.7288], ["O", 0.1353, 0.1599, 0.6868], ["Sc", 0.1852, 0.6287, 0.4994], ["Sc", 0.9871, 0.3006, 0.4973], ["O", 0.3338, 0.0381, 0.4189], ["Sc", 0.1615, 0.4027, 0.3829], ["Sc", 0.9426, 0.6426, 0.4387], ["O", 0.286, 0.6776, 0.635], ["Sc", 0.5263, 0.0693, 0.4641], ["O", 0.6215, 0.6743, 0.2238], ["O", 0.7251, 0.7845, 0.7889], ["O", 0.6972, 0.6854, 0.682], ["Ga", 0.3307, 0.5415, 0.7958], ["O", 0.0731, 0.6175, 0.7441], ["O", 0.886, 0.9633, 0.6863], ["Sc", 0.7037, 0.546, 0.6298], ["O", 0.3062, 0.1878, 0.598], ["O", 0.272, 0.1275, 0.8645], ["Ga", 0.7279, 0.6287, 0.5098], ["O", 0.24, 0.5719, 0.4325], ["O", 0.5188, 0.5262, 0.3267], ["O", 0.8022, 0.1791, 0.6526], ["O", 0.7512, 0.3805, 0.3367], ["Ga", 0.2231, 0.7601, 0.7748], ["O", 0.0477, 0.2262, 0.6025], ["O", 0.0561, 0.45, 0.6589], ["Ga", 0.8463, 0.8788, 0.5642], ["O", 0.1477, 0.7672, 0.4704], ["Sc", 0.4857, 0.3352, 0.5495], ["Ga", 0.5855, 0.2523, 0.3658], ["O", 0.8253, 0.3408, 0.7749], ["O", 0.784, 0.837, 0.4953], ["O", 0.2817, 0.5612, 0.3264], ["O", 0.5934, 0.9831, 0.5204], ["Ga", 0.6386, 0.0795, 0.6859], ["O", 0.9744, 0.1195, 0.509], ["O", 0.7168, 0.4636, 0.5526], ["O", 0.7916, 0.5884, 0.7754], ["Ga", 0.6445, 0.6878, 0.2948], ["Ga", 0.8708, 0.7562, 0.8061], ["O", 0.8397, 0.2897, 0.5431], ["Ga", 0.1226, 0.9818, 0.8351], ["O", 0.968, 0.4899, 0.4729], ["O", 0.3322, 0.4068, 0.4178], ["Ga", 0.9494, 0.1444, 0.6631], ["O", 0.0138, 0.439, 0.3484], ["Ga", 0.1659, 0.9254, 0.4463], ["Ga", 0.3973, 0.6226, 0.6679], ["O", 0.2182, 0.9135, 0.7969], ["Sc", 0.6727, 0.1949, 0.8213], ["H", 0.4468, 0.5312, 0.2152], ["H", 0.9503, 0.5266, 0.2274], ["H", 0.7158, 0.1342, 0.3053], ["H", 0.6446, 0.7588, 0.2071], ["H", 0.2533, 0.1617, 0.8964], ["H", 0.4126, 0.9901, 0.8477], ["H", 0.8572, 0.2662, 0.8954], ["H", 0.7321, 0.0333, 0.8489]]}, "definitions": "The barrier for holes is the channel's valence edge less the insulator's, and that for electrons is the insulator's conduction edge less the channel's. By our own rule, the glass's valence edge passes over one filled level for every 20 anions, which in oxides usually puts it 0.2 to 0.7 eV under the highest, and with nitrogen can put it further. Its conduction edge passes over up to as many empty levels that are spread over fewer than ten atoms.", "run_times": ["r²SCAN and HSE06 on the channel in our DFT code, 2 runs (3 to 12 atoms): 24 to 45 s each on 16 vCPUs (AMD EPYC, Intel Xeon).", "melt, quench and vibrations of the glass with PET-MAD, 6 runs (115 atoms): 1,742 to 2,979 s each on 4 vCPUs (AMD EPYC, Intel Xeon).", "r²SCAN relaxation of the glass in our DFT code, 6 runs (115 atoms): 110 to 466 s each on 16 vCPUs (AMD EPYC, Intel Xeon).", "levels of the glass in our DFT code, once with HSE06 and twice with dielectric-dependent PBE0, 6 runs (115 atoms): 327 to 579 s each on 16 vCPUs (AMD EPYC).", "melt and quench of the film with PET-MAD, 16 runs (147 atoms): 1,223 to 2,974 s each on 4 vCPUs (AMD EPYC, Intel Xeon).", "relaxation of the sheet on the film with PET-MAD and D3, 16 runs (183 atoms): 375 to 988 s each on 4 vCPUs (AMD EPYC, Intel Xeon).", "r²SCAN+rVV10 relaxation of the stack in our DFT code, 16 runs (183 atoms): 73 to 356 s each on 16 vCPUs (AMD EPYC, Intel Xeon)."]}